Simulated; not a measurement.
{"title": "GaCl₃(g) → GaCl₂* + Cl*, at two neighbouring atoms of a step's edge (bare Si and bare Si) on otherwise H-covered Si(001)-2×1 with unrebonded SB steps", "sort": "dissociative adsorption", "process": "epitaxy on Si from the vapour, or its doping, pretreatment or contamination", "equation": "GaCl₃(g) → GaCl₂* + Cl*", "surface": "H-covered Si(001)-2×1 with unrebonded SB steps: a strip of the top layer, three dimers long, that repeats every eight surface spacings. The steps cross its dimer rows, and each atom of their edges keeps a dangling bond. Each dangling bond bears H, except at the reacting site. The site is two neighbouring atoms of a step's edge (Si and Si), which are bare. What it costs to uncover a site isn't counted. In the equation, * marks a group on the surface.", "molecules": ["gallium trichloride"], "series": [{"series": "dissociative adsorption, as the face changes (reaction: GaCl₃(g) → GaCl₂* + Cl*; crystal: Si; cover of the other sites: H)", "what_changes": "the face", "here": "(001)-2×1 with unrebonded SB steps, at two neighbouring atoms of a step's edge (bare Si and bare Si)"}, {"series": "dissociative adsorption, as the reaction changes (crystal: Si; face: (001)-2×1 with unrebonded SB steps; cover of the other sites: H; at two neighbouring atoms of a step's edge (bare Si and bare Si))", "what_changes": "the reaction", "here": "GaCl₃(g) → GaCl₂* + Cl*"}], "method": {"slab": "The slab has 7 atomic layers, and was built at the bulk's r²SCAN+rVV10 lattice constants. Its lowest two layers are held, as is the underside's ending of H. The top's reconstruction and cover were chosen, and weren't tested against others. For this record DFT relaxed all but the 128 held atoms of the slab's 302 (Si₂₀₄H₉₈), in a periodic cell of 15.37 by 30.75 Å at 90° (4.73 nm²) that is 27.5 Å high.", "dft": "Plane-wave PAW DFT in our DFT code, with a cutoff of 510 eV (around which the plane waves fade out), the single k-point (0.25, 0.25), Gaussian smearing of 0.02 eV and a dipole correction. Each gas is one molecule in a box, at the same cutoff. Structures were converged on r²SCAN+rVV10's own forces, to 0.03 eV/Å unless a doubt says otherwise, by our optimiser, in which a learned potential only chooses the next point. Each energy is then a single point with a search for lower electronic states, magnetic ones included. The values in HSE06-D3(BJ), rev-vdW-DF2 and RPBE are such single points on r²SCAN+rVV10's structures, and not those methods' own minima or saddles. RPBE has no dispersion term, so can put a state that dispersion binds, as it does a large adsorbed molecule, far too high.", "search": "Paths were searched with the potential PET-MAD (PET-MAD-S 1.6, learned from r²SCAN without spin), with D3(BJ) added. From 2 choices of reacting atoms it relaxed 99 poses with the bonds half made, tried to climb from 5 of them to saddles, and drove the bonds from 10 other starts, and found 14 paths, repeats included. DFT puts this surface lowest with parallel spins on its two bare atoms, but the potential knows no spin and searched on the closed shell's structure, so a radical's route could have been missed. One of the lowest paths was then tried in DFT. Each saddle has a negative curvature in DFT, and was followed down on both sides. A lower path, or another reaction altogether, may exist. Any barrier between the gas and the path's start wasn't searched for in DFT.", "zero_point_terms": "They are harmonic, from the vibrations of 13 atoms at and around the reacting bonds, with all the others held. Each is for r²SCAN+rVV10's own states, and needn't suit a method whose value is between others.", "warnings": "The optimiser's points go through the program's interface for dynamics, which can warn of a trajectory's energy whenever the search jumps to an unrelated structure. A real change of electronic state at a given structure shows against its single point, and is then listed as a doubt."}, "known_errors": ["This sort of step missed our check against measurements. Against 3 measured activation energies of hydrides' and HCl's sticking on Si(001) and Ge(001), with zero-point terms added and the lowest of our mechanisms for each, r²SCAN+rVV10 was off by 0.33 eV on average (98% of their mean size), and too low in each. On the same structures the error was 0.26 eV (77%) in HSE06-D3(BJ), 0.21 eV (62%) in rev-vdW-DF2, 0.19 eV (57%) in RPBE. An apparent activation energy of sticking is only a rough measure of the saddle's energy from the gas.", "In 94 random steps of this kind, a second search with two to four times the tries found a path more than 0.1 eV lower, or one with no barrier, in 6, where barriers averaged 1.0 eV. Six slower ones hadn't ended, and neither search can find a mechanism that wasn't among its routes.", "On our structures, mostly of non-metals, VASP's single points repeated 133 of r²SCAN+rVV10's barriers to 0.008 eV on average (1% of their mean size), and 159 reaction energies to 0.012 eV (1%). A finer k-mesh moved such values by under 0.01 eV on average (under 1%), and by 0.17 eV at most.", "Energies are electronic ones, extrapolated to no smearing, with no zero-point, thermal or entropy terms and no spin–orbit coupling. They hold for this slab and coverage, and the slab's size wasn't varied for this case."], "doubts": ["Some of these results are doubtful; see the notes after them."], "reacting_bonds": {"site_and_mechanism": "GaCl₂ goes to a surface Si atom and Cl to the other", "bonds_to_form": ["Ga303–Si28", "Cl304–Si27"], "bonds_to_break": ["Ga303–Cl304"]}, "outcome": "One saddle was found on the path.", "values": [{"quantity": "barrier, for a later part of the step", "definition": "The energy of the saddle less that of the path's start.", "eV": {"r²SCAN+rVV10": 0.01, "HSE06-D3(BJ)": 0.01, "rev-vdW-DF2": 0.0, "RPBE": -0.04}, "agreement": "The slab's 3 methods with dispersion span 0.01 eV.", "zero_point_term_to_add_eV": {"r²SCAN+rVV10": 0.0}}, {"quantity": "saddle's energy from the gas, for a later part of the step", "definition": "The energy of the saddle less that of the reactants apart. It's negative where the saddle lies below the gas's level.", "eV": {"r²SCAN+rVV10": -2.43, "HSE06-D3(BJ)": -2.64, "rev-vdW-DF2": -2.48, "RPBE": -1.42}, "agreement": "The slab's 3 methods with dispersion agree on the sign, and span 0.21 eV, or 9% of r²SCAN+rVV10's value. RPBE, without dispersion, has the same sign as r²SCAN+rVV10.", "zero_point_term_to_add_eV": {"r²SCAN+rVV10": 0.04}}, {"quantity": "reverse barrier, for a part of the step", "definition": "The energy of the saddle less that of the path's end.", "eV": {"r²SCAN+rVV10": 0.45, "HSE06-D3(BJ)": 0.46, "rev-vdW-DF2": 0.43, "RPBE": 0.4}, "agreement": "The slab's 3 methods with dispersion span 0.03 eV, or 7% of r²SCAN+rVV10's value.", "zero_point_term_to_add_eV": {"r²SCAN+rVV10": 0.0}}, {"quantity": "largest rise", "definition": "Each method's own largest rise from one state to a later one, between the reactants and the products, among the states that it calculated. In r²SCAN+rVV10 it's from the path's start to the saddle.", "eV": {"r²SCAN+rVV10": 0.01, "HSE06-D3(BJ)": 0.01, "rev-vdW-DF2": 0.0, "RPBE": 0.0}, "agreement": "The slab's 3 methods with dispersion span 0.01 eV.", "zero_point_term_to_add_eV": {"r²SCAN+rVV10": 0.0}}, {"quantity": "reaction energy", "definition": "The energy of the path's end less that of the reactants apart. It's negative where the step releases energy. The product is the minimum in which this path ends, and may not be the lowest.", "eV": {"r²SCAN+rVV10": -2.87, "HSE06-D3(BJ)": -3.1, "rev-vdW-DF2": -2.91, "RPBE": -1.83}, "agreement": "The slab's 3 methods with dispersion agree on the sign, and span 0.23 eV, or 8% of r²SCAN+rVV10's value. RPBE, without dispersion, has the same sign as r²SCAN+rVV10.", "zero_point_term_to_add_eV": {"r²SCAN+rVV10": 0.04}}], "rate_constants": {"about": "log₁₀ of rates in s⁻¹ over one saddle at one site, by harmonic transition-state theory. Each takes its method's energies, and r²SCAN+rVV10's quantum vibrations of the atoms that the zero-point terms cover, with those under 50 cm⁻¹ raised to that. The spread is that of the methods with dispersion. It isn't the whole error, since tunnelling, other paths, anharmonic motion and the other atoms' entropy are left out. None is given where a barrier is too low for the theory, or from a molecule that the method binds by under 3kT. They haven't been checked against measurements, and aren't rates of growth or etching.", "tables": [{"of": "Backwards from the path's end over the saddle. That saddle is only a later part's, and an earlier one may lie higher.", "rates": [{"celsius": 400, "log10_per_second": {"r²SCAN+rVV10": 8.4, "HSE06-D3(BJ)": 8.3, "rev-vdW-DF2": 8.5, "RPBE": 8.7}, "spread_in_decades": 0.2}, {"celsius": 600, "log10_per_second": {"r²SCAN+rVV10": 9.2, "HSE06-D3(BJ)": 9.1, "rev-vdW-DF2": 9.3, "RPBE": 9.4}, "spread_in_decades": 0.2}, {"celsius": 800, "log10_per_second": {"r²SCAN+rVV10": 9.6, "HSE06-D3(BJ)": 9.6, "rev-vdW-DF2": 9.7, "RPBE": 9.8}, "spread_in_decades": 0.1}, {"celsius": 1000, "log10_per_second": {"r²SCAN+rVV10": 10.0, "HSE06-D3(BJ)": 9.9, "rev-vdW-DF2": 10.1, "RPBE": 10.1}, "spread_in_decades": 0.2}]}]}, "states": {"about": "All of these are r²SCAN+rVV10's, unless a key names another method. An atom's number is its place in the cell, and a bonded neighbour is any atom within about 1.3 times the sum of the covalent radii, which at a saddle can be a mere contact. Energies count from the surface before the step, with any arriving gas far away. An imaginary wavenumber is from DFT's curvature along a direction that the optimiser's model gave, so its size is a lower limit. Stiff vibrations are the harmonic ones above 1300 cm⁻¹, of the atoms around the reacting bonds alone. Bader's charges are left out where their basins were doubtful, and on a slab with covalent bonds between like atoms, where their signs can mislead. Löwdin's are on another scale, and are too positive by the electrons that their orbitals miss, as their mean shows. Atoms' moments are Hirshfeld's. A slab's gap and edges are those of the whole thin slab at its k-points, surface states and underside included, so they aren't the material's own. Those points omit Γ, so they can overstate even the slab's gap, and serve only to compare states. Where a molecule has no bound empty level, its LUMO is a state of its box. The dipole is the whole cell's, and is positive where its positive end is on top.", "in_order": [{"state": "the surface before the step", "is": "a minimum", "stiff_vibrations_per_cm": [2158, 2165], "bonded_neighbours_Å": {"Si27": "Si59 2.32, Si3 2.34, Si58 2.35", "Si28": "Si59 2.32, Si4 2.34, Si60 2.35"}, "loewdin_charges_e": {"Si27": 0.01, "Si28": 0.01, "mean of all atoms": 0.04}, "moments_muB": {"cell": -2.0, "Si27": -0.59, "Si28": -0.59}, "gap_eV": {"r²SCAN+rVV10": 1.11, "HSE06-D3(BJ)": 1.45}, "band_edges_from_the_vacuum_eV": {"r²SCAN+rVV10": {"highest_filled": -5.06, "lowest_empty": -3.95}, "HSE06-D3(BJ)": {"highest_filled": -5.25, "lowest_empty": -3.8}}, "dipole_e_Å": 0.43}, {"state": "the arriving gas", "is": "a molecule of GaCl₃", "lengths_Å": {"Ga303–Cl304": 2.1}, "bonded_neighbours_Å": {"Ga303": "Cl304 2.10, Cl305 2.10, Cl306 2.10", "Cl304": "Ga303 2.10"}, "loewdin_charges_e": {"Ga303": 0.85, "Cl304": -0.21, "mean of all atoms": 0.05}, "homo_lumo_gap_eV": {"r²SCAN+rVV10": 5.66, "HSE06-D3(BJ)": 6.6}}, {"state": "the path's start", "is": "a minimum", "energy_eV": -2.44, "lengths_Å": {"Ga303–Si28": 2.47, "Cl304–Si27": 2.14, "Ga303–Cl304": 2.72}, "stiff_vibrations_per_cm": [2190, 2208], "bonded_neighbours_Å": {"Si27": "Cl304 2.14, Si59 2.33, Si3 2.35, Si58 2.37", "Si28": "Si59 2.36, Si4 2.37, Si60 2.43, Ga303 2.47", "Ga303": "Cl306 2.16, Cl305 2.18, Cl304 2.72, Si28 2.47", "Cl304": "Si27 2.14, Ga303 2.72"}, "loewdin_charges_e": {"Si27": 0.32, "Si28": -0.03, "Ga303": 0.49, "Cl304": -0.14, "mean of all atoms": 0.04}, "gap_eV": {"r²SCAN+rVV10": 1.96, "HSE06-D3(BJ)": 2.41}, "dipole_e_Å": -0.15}, {"state": "the saddle", "is": "a saddle", "energy_eV": -2.43, "lengths_Å": {"Ga303–Si28": 2.45, "Cl304–Si27": 2.14, "Ga303–Cl304": 2.85}, "angles_deg": {"Cl304–Ga303–Si28": 95, "Ga303–Cl304–Si27": 100}, "imaginary_wavenumber_per_cm": 27, "stiff_vibrations_per_cm": [2195, 2203], "bonded_neighbours_Å": {"Si27": "Cl304 2.14, Si59 2.33, Si3 2.36, Si58 2.38", "Si28": "Si59 2.36, Si4 2.36, Si60 2.42, Ga303 2.45", "Ga303": "Cl306 2.15, Cl305 2.18, Si28 2.45", "Cl304": "Si27 2.14"}, "loewdin_charges_e": {"Si27": 0.33, "Si28": -0.04, "Ga303": 0.5, "Cl304": -0.17, "mean of all atoms": 0.04}, "gap_eV": {"r²SCAN+rVV10": 1.96, "HSE06-D3(BJ)": 2.41}, "dipole_e_Å": -0.15}, {"state": "the path's end", "is": "a minimum", "energy_eV": -2.87, "lengths_Å": {"Ga303–Si28": 2.4, "Cl304–Si27": 2.08, "Ga303–Cl304": 4.2}, "stiff_vibrations_per_cm": [2160, 2172], "bonded_neighbours_Å": {"Si27": "Cl304 2.08, Si59 2.35, Si58 2.35, Si3 2.35", "Si28": "Si59 2.35, Si4 2.37, Si60 2.38, Ga303 2.40", "Ga303": "Cl305 2.14, Cl306 2.16, Si28 2.40", "Cl304": "Si27 2.08"}, "loewdin_charges_e": {"Si27": 0.36, "Si28": -0.04, "Ga303": 0.52, "Cl304": -0.22, "mean of all atoms": 0.04}, "gap_eV": {"r²SCAN+rVV10": 1.96, "HSE06-D3(BJ)": 2.41}, "dipole_e_Å": -0.07}]}, "structures": {"about": "Positions in Å of the reacting groups and the atoms that hold them, with the vacuum along +z. The slab is periodic in its plane, so two bonded atoms may be printed a cell apart. The minima and saddles are r²SCAN+rVV10's.", "the path's start": "Si3 8.41 15.53 15.01; Si4 10.82 15.52 14.99; Si27 7.76 13.66 13.73; Si28 11.37 13.48 13.93; Si58 5.74 13.49 12.50; Si59 9.62 13.42 12.35; Si60 13.40 13.42 12.60; Ga303 10.51 12.19 15.86; Cl304 7.90 12.01 15.09; Cl305 10.04 13.50 17.54; Cl306 10.37 10.24 16.79", "the saddle": "Si3 8.42 15.53 15.02; Si4 10.83 15.56 14.98; Si27 7.78 13.63 13.76; Si28 11.40 13.52 13.92; Si58 5.76 13.48 12.52; Si59 9.63 13.42 12.36; Si60 13.42 13.43 12.59; Ga303 10.69 12.30 15.92; Cl304 7.98 11.96 15.08; Cl305 9.92 13.57 17.51; Cl306 11.05 10.47 17.00", "the path's end": "Si3 8.40 15.44 15.00; Si4 10.80 15.39 15.00; Si27 7.69 13.58 13.74; Si28 11.45 13.45 13.80; Si58 5.73 13.52 12.45; Si59 9.59 13.35 12.37; Si60 13.46 13.46 12.52; Ga303 11.61 11.83 15.56; Cl304 7.44 11.98 15.05; Cl305 10.14 11.37 17.05; Cl306 13.57 11.42 16.37"}, "notes_on_the_results": {"doubts": ["At the path's start Ga303–Cl304 parted already. No saddle was located for that, and one may lie higher.", "One of the potential's lowest adsorbed complexes reacted as DFT relaxed it, by this step or another, so there may be a way with no barrier, or a deeper well before the saddle.", "The total spin changes between the reactants apart and the path's start. The crossing between the spin states wasn't calculated, and may lie higher or slow the step."]}, "run_times": ["relaxations with the learned potential PET-MAD and D3(BJ) (302 atoms): 51 s on 8 vCPUs (AMD EPYC).", "r²SCAN+rVV10 relaxation in our DFT code, with the learned potential PET-MAD choosing the steps, 2 runs (302 atoms): 612 to 679 s each on 16 vCPUs (AMD EPYC).", "a run of our DFT code that needed more memory, 2 runs (302 to 306 atoms): 205 to 257 s each on 16 vCPUs (AMD EPYC).", "r²SCAN+rVV10 single point in our DFT code, with a search for lower electronic states, 7 runs (302 to 306 atoms): 241 to 617 s each on 32 vCPUs (AMD EPYC).", "r²SCAN+rVV10 single point in our DFT code, with a search for lower electronic states (302 atoms): 1,069 s on 16 vCPUs (AMD EPYC).", "search for the step's paths with the learned potential PET-MAD and D3(BJ) (306 atoms): 3,374 s on 16 vCPUs (Intel Xeon).", "r²SCAN+rVV10 relaxation in our DFT code, with the learned potential PET-MAD choosing the steps, 3 runs (302 to 306 atoms): 589 to 2,335 s each on 32 vCPUs (AMD EPYC, Intel Xeon).", "r²SCAN+rVV10 relaxation of a molecule in our DFT code, with the learned potential PET-MAD choosing the steps (4 atoms): 15 s on 8 vCPUs (AMD EPYC).", "r²SCAN+rVV10 single point of a molecule in our DFT code, with a search for lower electronic states (4 atoms): 17 s on 8 vCPUs (AMD EPYC).", "r²SCAN+rVV10 search for saddles and their ends in our DFT code, with the learned potential PET-MAD choosing the steps (306 atoms): 1,478 s on 32 vCPUs (AMD EPYC).", "rev-vdW-DF2 single point of a molecule in our DFT code, with a search for lower electronic states (4 atoms): 13 s on 8 vCPUs (AMD EPYC).", "RPBE single point of a molecule in our DFT code, with a search for lower electronic states (4 atoms): 8 s on 8 vCPUs (AMD EPYC).", "HSE06-D3(BJ) single point of a molecule in our DFT code, with a search for lower electronic states (4 atoms): 15 s on 8 vCPUs (AMD EPYC).", "rev-vdW-DF2 single point in our DFT code, with a search for lower electronic states (302 atoms): 526 s on 32 vCPUs (AMD EPYC).", "RPBE single point in our DFT code, with a search for lower electronic states (302 atoms): 393 s on 32 vCPUs (Intel Xeon).", "HSE06-D3(BJ) single point in our DFT code, with a search for lower electronic states (302 atoms): 43 s on one H200.", "rev-vdW-DF2 single points on 3 structures in our DFT code, with a search for lower electronic states (306 atoms): 392 s on 32 vCPUs (AMD EPYC).", "RPBE single points on 3 structures in our DFT code, with a search for lower electronic states (306 atoms): 1,075 s on 16 vCPUs (AMD EPYC).", "HSE06-D3(BJ) single points on 3 structures in our DFT code, with a search for lower electronic states (306 atoms): 147 s on one H200.", "r²SCAN+rVV10 force constants by finite differences in our DFT code, 3 runs (306 atoms): 3,863 to 4,492 s each on 16 vCPUs (AMD EPYC).", "r²SCAN+rVV10 force constants by finite differences in our DFT code (4 atoms): 50 s on 8 vCPUs (AMD EPYC).", "r²SCAN+rVV10 force constants by finite differences in our DFT code (302 atoms): 2,701 s on 32 vCPUs (AMD EPYC)."]}